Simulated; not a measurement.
{"formula": "BaTm2NiO5", "space_group": "Pnma", "property": "effective masses", "method": {"name": "r²SCAN+U without spin–orbit coupling or phonons, as the bare bands' conductivity masses, averaged over each edge's carriers at 300 K", "program": "Our DFT code and BoltzTraP2 26.3.1", "known_error": "We have no test on magnets, whose masses depend strongly on the functional and the U."}, "notes": ["A carrier's mass is the harmonic mean over directions.", "The distance to the next band is the least at one k-point, among the states within 0.1 eV of the edge.", "Real 4f levels, which are left out, can lie within the gap, and then take the place of a band edge.", "The moments are held in their order, which a real crystal may have lost at 300 K. Another order, even of nearly the same energy, can halve or double a heavy mass.", "Values are capped at 50 mₑ. A heavier mass is only rough, and the interpolation's noise can make it far too light.", "These masses can depend strongly on the U, and with the same U two codes differed by a quarter in one of our tests. Real carriers in such a crystal may hop as small polarons, which are left out.", "Coordinates of k are in the reciprocal axes of the conventional cell.", "The remaining notes are on the crystal's structure and ground state.", "Tm is calculated as trivalent, with its 4f electrons held in the core, so their moment and levels are left out. Its PAW file is pslibrary's, regenerated with an added f projector that was set by agreement with VASP.", "Tm's empty 4f level may really lie below the conduction band, and narrow the gap.", "In our tests on oxides of divalent Mn or Ni, the gap in r²SCAN with a U was mostly too narrow, by up to 1.8 eV.", "r²SCAN+U can choose the wrong magnetic order, or give one to a crystal that really has none."], "values": {"electron_mass_mₑ": 2.7, "electron_masses_by_direction_mₑ": {"along c": 1.5, "along b": 2.5, "along a": 43}, "electron_density_of_states_mass_mₑ": 2.9, "effective_density_of_conduction_states_at_300_K_per_cm3": 1.2e+20, "conduction_bottom_at": "zone-boundary point k = (0.5, 0, 0)", "distance_to_the_next_conduction_band_of_its_spin_eV": 0.28, "hole_mass_mₑ": 2.7, "hole_masses_by_direction_mₑ": {"along b": 0.97, "along a": 17, "along c": "over 50"}, "hole_density_of_states_mass_mₑ": 6.3, "effective_density_of_valence_states_at_300_K_per_cm3": 3.9e+20, "valence_top_at": "zone-boundary point k = (0.5, 0, 0)", "distance_to_the_next_valence_band_of_its_spin_eV": 0.0}, "structure": {"cell": {"a": 12.132, "b": 5.626, "c": 6.92}, "sites": [["Ba", "4c", 0.096, 0.25, 0.078], ["Tm", "4c", 0.208, 0.25, 0.6242], ["Tm", "4c", 0.4259, 0.25, 0.9011], ["Ni", "4c", 0.343, 0.25, 0.3051], ["O", "4c", 0.3955, 0.25, 0.5774], ["O", "8d", 0.0648, 0.5026, 0.6685], ["O", "8d", 0.2251, 0.5004, 0.3658]], "relaxed_in": "r²SCAN+U (U = 2.4 eV on Ni)", "starting_structure": "a measured one from the Crystallography Open Database"}, "ground_state": {"method": "r²SCAN+U", "program": "our DFT code", "energy_above_hull_meV_per_atom": 0, "magnetic_order_without_4f_moments": "antiferromagnetic"}, "notes_on_the_results": {"notes": ["Holes, whose edge lies at the zone-boundary point k = (0.5, 0, 0): 0.97 mₑ along b, 17.2 along a and 64 along c, with a harmonic mean of 2.72. Their density-of-states mass, with all bands and valleys, is 6.27 mₑ. At the edge's own wavevector, the next band of its spin lies 0.03 eV lower. Among the states within 0.1 eV of the edge, that vertical distance falls to zero."]}, "run_times": {"this_property": ["Our DFT code, r²SCAN+U single point with band energies, 8 runs (36 atoms, 80 k-points, spin-polarised): from 55 s (bands at 1 k-point) to 4.4 min (bands at 160 k-points) on 16 vCPUs (AMD EPYC), summing to 24 min.", "BoltzTraP2, band interpolation and Boltzmann transport (36 atoms, 12 bands, 289 irreducible k-points): 5 s on 4 vCPUs (AMD EPYC).", "Together these used 6.5 vCPU-hours."]}}